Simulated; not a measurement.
{"formula": "Ca", "space_group": "Fm-3m", "property": "relaxed structure and ground state", "method": {"name": "B3LYP", "program": "dft", "in_general": "The crystal is relaxed with density functional theory in a plane-wave PAW code, using B3LYP, a hybrid functional that was fitted to molecules, with a fifth of exact exchange, with spin. DFT starts from a learned potential's guess (PET-MAD or PET-OMat) where that lies near the starting structure, and from the starting structure too where the guess goes far. A few collinear magnetic orders are tried wherever a moment survives, and the relaxation keeps the starting symmetry unless such an order lowers it. All this is at 0 K, for perfectly ordered crystals, without zero-point energy, spin–orbit coupling, a Hubbard U or long-range dispersion forces. Here r²SCAN relaxes each crystal first and searches its magnetic orders. B3LYP then relaxes it again on a coarser k-mesh, and its energy is corrected to the usual mesh by the change that r²SCAN shows between the two. In HSE06, where we tested it, that leaves an error of about 2 meV per atom in an insulator, and up to 20 in a metal. Where both functionals give a crystal no moments and a gap of over 0.15 eV, and r²SCAN shows that the coarser mesh displaces its structure, that is corrected in the same way."}, "notes": ["B3LYP began from r²SCAN's result, and ran on a coarser k-mesh. Its energy is corrected to the usual mesh by the change that r²SCAN shows between the two, which in a metal leaves it uncertain by 5 to 20 meV per atom."], "values": {"volume_Å3_per_atom": 43.43, "density_g_per_cm3": 1.53, "formation_energy_eV_per_atom": 0.0, "band_gap_eV": 0.0, "magnetic_order": "none"}, "structure": {"cell": {"a": 5.58}, "sites": [["Ca", "4a", 0, 0, 0]], "relaxed_in": "B3LYP", "starting_structure": "a measured one from the Crystallography Open Database", "before_relaxation": {"space_group": "Fm-3m", "cell": {"a": 5.588}, "sites": [["Ca", "4a", 0, 0, 0]]}}, "measured": ["Measured at 299 K: a = 5.588 Å (Bernstein and Smith, Acta Crystallographica, 1959; COD 9011033). The relaxed volume is 0.4% smaller."], "notes_on_the_results": {"notes": ["Relaxed Ca: space group Fm-3m, 1 atom in the primitive cell, 43.43 Å³ per atom, 1.53 g/cm³", "Neighbours: Ca has 12 Ca at 3.95 Å [cuboctahedron].", "Formation energy: 0.000 eV per atom, from fcc Ca (space group Fm-3m).", "Magnetism: no moments.", "r²SCAN had relaxed the crystal to 43.15 Å³ per atom.", "Band gap (B3LYP): none, so it is a metal."]}, "run_times": {"this_calculation": ["r²SCAN single point, 3 runs (1 atom): from 1 s (6×6×6 k-mesh, spin-polarised) to 1 s (1,024 k-points) on 4 vCPUs (AMD EPYC), summing to 3 s.", "r²SCAN relaxation, 3 runs (1 atom): from 4 s (17×17×17 k-mesh, 4 steps) to 5 s (13×13×13 k-mesh, spin-polarised, 2 steps) on 4 vCPUs (AMD EPYC), summing to 14 s.", "B3LYP relaxation (1 atom, 1,024 k-points, 4 steps): 1.7 min on 16 vCPUs (Intel Xeon).", "Together these used 28 vCPU-minutes."]}}